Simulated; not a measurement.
{"formula": "LaSF", "space_group": "P6_3/mmc", "property": "electronic permittivity and Born charges", "method": {"name": "HSE06 perturbation theory, with the ions held, on the structure from r²SCAN", "program": "dft", "known_error": "In our tests of HSE06 on 19 crystals without moments, the electronic permittivity was typically 2% from the measured one, and at worst 35% too low."}, "notes": ["The indices and the reflectance, at normal incidence, hold well below the gap and above the vibrations, and the polarisability is by Clausius and Mossotti's relation. A single permittivity is a mean over directions, and the single index and the reflectance follow from the mean electronic permittivity. The principal indices are listed lowest first, and the birefringence is their spread.", "Tensors have x along a and y in the plane of a and b, and a Born tensor is that of the atom at its site's listed position, with a row for each direction of the field.", "The structure's stability wasn't tested in HSE06.", "The remaining notes are on the crystal's structure and ground state.", "The gap in r²SCAN is typically 20 to 30% too narrow, by our tests."], "caution": "The crystal's structure or ground state is in some doubt; see the notes after the results.", "structure": {"cell": {"a": 4.175, "c": 7.806}, "sites": [["La", "2c", "1/3", "2/3", 0.25], ["S", "2a", 0, 0, 0], ["F", "2d", "1/3", "2/3", 0.75]], "relaxed_in": "r²SCAN", "starting_structure": "a calculated one from the Open Quantum Materials Database"}, "values": {"electronic_permittivity": 4.93, "refractive_index": 2.22, "principal_refractive_indices": [2.208, 2.208, 2.249], "birefringence": 0.041, "reflectance_below_the_gap": 0.144, "electronic_polarisability_Å3_per_formula_unit": 7.98, "electronic_permittivity_tensor": [[4.87, 0, 0], [0, 4.87, 0], [0, 0, 5.06]], "born_charges_e": [{"site": "La", "mean": 4.25, "tensor": [[4.47, 0, 0], [0, 4.47, 0], [0, 0, 3.8]]}, {"site": "S", "mean": -2.48, "tensor": [[-2.37, 0, 0], [0, -2.37, 0], [0, 0, -2.72]]}, {"site": "F", "mean": -1.76, "tensor": [[-2.1, 0, 0], [0, -2.1, 0], [0, 0, -1.08]]}]}, "measured": ["Measured on LaSF (P4/nmm): refractive index 2.06 (at 589 nm, middle principal value).", "Measured on LaSF (tetragonal, PbFCl type, P4/nmm): refractive index 2.06 (least principal value, immersion)."], "ground_state": {"method": "r²SCAN", "program": "dft", "energy_above_hull_meV_per_atom": 30, "magnetic_order": "none"}, "notes_on_the_results": {"notes": ["The remaining notes are on the crystal's structure and ground state.", "The crystal lies 30 meV per atom above another structure of this formula, a measured one (COD 1521890) in space group P4/nmm."]}, "run_times": {"this_property": ["HSE06 single point (6 atoms, 75 k-points): 12 s on 16 vCPUs (Intel Xeon).", "HSE06 DFPT permittivity and Born charges with their ground state (6 atoms, 75 k-points, further k-points of its own for the field's response): 33 s on 16 vCPUs (Intel Xeon).", "Together these used 12 vCPU-minutes."]}}